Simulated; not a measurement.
{"formula": "NdAgSn", "space_group": "P6_3mc", "property": "electric field gradients and quadrupole couplings", "method": {"name": "r²SCAN", "program": "our DFT code", "known_error": "In our tests on 74 crystals, 83 quadrupole couplings of various elements lay typically 10% from the measured ones, and within 25% four times in five, though small ones can be far off."}, "notes": ["The gradients are for atoms at rest. Vzz is the tensor's principal value of largest size.", "Spin–orbit coupling is left out, which can move the gradients at and beside Sn. In our tests it moved some heavy elements' by next to nothing, and Bi's in Bi₂Se₃ by over half.", "In our tests on five metals of lanthanides with 4f in the core, each relaxed in both codes, our DFT code's and VASP's gradients at atoms other than the lanthanide and Pt differed by up to a quarter, and small ones and their asymmetries by more.", "The remaining notes are on the crystal's structure and ground state.", "Nd is calculated as trivalent, with its 4f electrons held in the core, so their moment and levels are left out. Its PAW file is pslibrary's, regenerated with an added f projector that was set by agreement with VASP.", "The ground state's values with spin–orbit coupling are our DFT code's without it, plus the changes that VASP finds in r²SCAN, since our DFT code can't add it with our PAW files that hold 4f electrons in the core."], "caution": "Some of these results are doubtful; see the notes after them.", "structure": {"cell": {"a": 4.78, "c": 7.69}, "sites": [["Nd", "2a", 0, 0, 0], ["Ag", "2b", "1/3", "2/3", 0.1952], ["Sn", "2b", "1/3", "2/3", 0.7799]], "relaxed_in": "r²SCAN", "starting_structure": "a calculated one from the Materials Project"}, "values": {"sites": {"Nd": {"Vzz_1e21_V_per_m2": null}, "Ag": {"Vzz_1e21_V_per_m2": 3.87, "asymmetry": 0.0, "Vzz_axis": "along c"}, "Sn": {"Vzz_1e21_V_per_m2": 5.9, "asymmetry": 0.0}}}, "ground_state": {"method": "r²SCAN", "program": "our DFT code", "energy_above_hull_meV_per_atom": 0, "magnetic_order_without_4f_moments": "none"}, "notes_on_the_results": {"notes": ["In 10²¹ V/m², Vzz comes out as −2.39 (asymmetry 0.00) at Nd. That isn't given as a value, since the 4f electrons are frozen as a round shell, which leaves out their own gradient.", "By Löwdin's projections, Ag's d orbitals hold 9.76 electrons, and dxy + dx²−y² − (dxz + dyz)/2 − dz² is −0.04, with z along the axis of Vzz. These counts move charge from anions to cations, so they compare only between sites with like neighbours, and to about 0.03 electron. A positive imbalance makes Vzz more positive, but uneven p orbitals, which aren't counted, often outweigh it.", "At Sn, a coarser mesh of k-points may change the gradient by up to a quarter, or by 0.04 × 10²¹ V/m² where it is small."]}, "run_times": {"this_property": ["Our DFT code, r²SCAN single point with electric field gradients (6 atoms, 3,179 k-points): 13 s on 16 vCPUs (AMD EPYC).", "Our DFT code, r²SCAN single point with electric field gradients (6 atoms, 1,521 k-points): 26 s on 4 vCPUs (AMD EPYC).", "Our DFT code, r²SCAN single point (6 atoms, 847 k-points): 41 s on 4 vCPUs (AMD EPYC).", "Together these used 7.9 vCPU-minutes."]}}